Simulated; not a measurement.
{"formula": "Na2In2SiS6", "space_group": "Cc", "property": "an insulator's quasiparticle gap, as photoemission measures it", "method": {"name": "G₀W₀, starting from the crystal as relaxed in r²SCAN", "program": "dft", "settings": {"start": "r²SCAN"}, "as_run": ["G₀W₀ from r²SCAN, by the DFT code, on the structure that r²SCAN relaxed in the DFT code, with the screening's full dependence on frequency and without spin–orbit coupling or phonons."], "by_quantity": ["band gap, least direct gap: G₀W₀ from r²SCAN"], "in_general": "One step of many-body perturbation theory corrects a starting functional's band edges for screened exchange and correlation. Excitons, phonons and spin–orbit coupling, which usually lower absorption edges, are left out. Started from r²SCAN it averaged 0.1 eV above 24 simple solids' measured gaps, and started from HSE06 0.3, scattering by 0.2. From r²SCAN, shallow filled d levels left gaps too narrow, by 1.4 eV in CuCl and 0.5 in ZnO, probably partly because our basis is incomplete. The DFT code calculates the quasiparticle levels. Our own scripts extrapolate them in plane waves and k-points, interpolate the corrections onto the crystal's denser bands, and for heavy atoms may estimate spin–orbit coupling from its effect in r²SCAN.", "caveats": ["Those differ slightly, which adds to the error of any difference between the runs, and can by itself fail a check."]}, "notes": ["G₀W₀ from r²SCAN, by the DFT code, on the structure that r²SCAN relaxed in the DFT code, with the screening's full dependence on frequency and without spin–orbit coupling or phonons."], "caution": "Some of these results are doubtful; see the notes after them.", "values": {"band_gap_by_G₀W₀_from_r²SCAN_in_eV": 4.17, "least_direct_gap_by_G₀W₀_from_r²SCAN_in_eV": 4.17, "excess_of_the_least_direct_gap_over_the_band_gap_by_G₀W₀_from_r²SCAN_in_eV": 0}, "structure": {"cell": {"a": 12.023, "b": 7.901, "c": 12.318, "beta": 108.26}, "sites": [["Na", "4a", 0, 0.0718, 0], ["Na", "4a", 0.2199, 0.2915, 0.6811], ["In", "4a", 0.0433, 0.4116, 0.3175], ["In", "4a", 0.3606, 0.0524, 0.0157], ["Si", "4a", 0.2978, 0.2176, 0.2592], ["S", "4a", 0.0235, 0.279, 0.4901], ["S", "4a", 0.2235, 0.0071, 0.3188], ["S", "4a", 0.2243, 0.2354, 0.079], ["S", "4a", 0.256, 0.4432, 0.3359], ["S", "4a", 0.421, 0.2045, 0.6333], ["S", "4a", 0.4841, 0.2181, 0.3083]], "relaxed_in": "r²SCAN", "starting_structure": "a measured one from the Crystallography Open Database"}, "notes_on_the_results": {"notes": ["Band gap by G₀W₀: 4.17 eV, direct, at Γ. Other k-points, in another valley or along a flat band, lie so near an edge in energy that whether the gap is direct is too close to tell. Taken at face value, the valence band is 0.04 eV lower at the zone-boundary point k = (0.5, 0.5, −0.5) than at Γ. Here k is in the reciprocal axes of the conventional cell.", "In r²SCAN, G₀W₀'s two edge states lie 2.85 eV apart. With bare exact exchange in place of r²SCAN's exchange and correlation they would lie 9.6 eV apart, so screening takes back 5.4 eV. The quasiparticles' weights Z are 0.77 at the top and 0.81 at the bottom.", "Convergence: 15 k-points, with the screening and the empty bands cut off at 100 eV, give an unconverged 4.05 eV. Extrapolating the mesh, from 4 and 15 points, changes that by +0.02 eV. Extrapolating the basis, by runs with harder PAW files and cutoffs of up to 260 eV on a coarser mesh, and by a remainder that is fitted to higher cutoffs in small cells, changes it by +0.10 eV. The numerical error is about ±0.06 eV, mostly from the basis.", "Spin–orbit coupling changes r²SCAN's gap by under 0.02 eV."], "on_the_method": {"caveats": ["The numerical error is about ±0.06 eV, mostly from the basis."], "uncertainty_of_the_calculation": {"band gap": "0.06 eV"}}}, "run_times": {"this_calculation": ["G₀W₀@r²SCAN quasiparticle energies with their ground state (22 atoms, 4 k-points, 1,346 bands, 100 eV screening cutoff): 17 s on 16 vCPUs (Intel Xeon).", "G₀W₀@r²SCAN quasiparticle energies with their ground state (22 atoms, 15 k-points, 1,346 bands, 100 eV screening cutoff): 52 s on 60 vCPUs (AMD EPYC).", "G₀W₀@r²SCAN quasiparticle energies with their ground state (22 atoms, 2 k-points, 1,346 bands, 100 eV screening cutoff): 21 s on 4 vCPUs (AMD EPYC).", "G₀W₀@r²SCAN quasiparticle energies with their ground state, 2 runs (22 atoms, 2 k-points): 2.3 min (1,458 bands, 105 eV screening cutoff) and 7.0 min (2,774 bands, 165 eV screening cutoff) on 16 vCPUs (AMD EPYC).", "G₀W₀@r²SCAN quasiparticle energies with their ground state (22 atoms, 2 k-points, 5,390 bands, 260 eV screening cutoff): 15 min on 60 vCPUs (AMD EPYC).", "r²SCAN single point with band energies, 2 runs (22 atoms, 24 k-points): 22 s (bands at 1 k-point) and 24 s (bands at 5 k-points) on 4 vCPUs (AMD EPYC).", "r²SCAN+SOC single point with band energies (22 atoms, 24 k-points, with a search for the band edges over many further k-points): 2.8 min on 16 vCPUs (Intel Xeon).", "Together these used 19 vCPU-hours."]}}